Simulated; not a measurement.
{"formula": "SrCa2RhO6", "space_group": "P2_1/c", "property": "electric field gradients and quadrupole couplings", "method": {"name": "r²SCAN", "program": "dft", "known_error": "In our tests on 74 crystals, none a known magnet or with a U, 83 quadrupole couplings lay typically 10% from the measured ones, but small ones can be far off, and in four salts with nearly degenerate d orbitals Fe's Mössbauer splittings were mostly 1.6 to 3 times too large."}, "notes": ["The gradients are for atoms at rest. Vzz is the tensor's principal value of largest size. A coupling is the size of eQVzz/h, for the isotope's tabulated quadrupole moment Q (Stone, IAEA, INDC(NDS)-0833, 2021). A site's number counts its element's sites in the structure's order.", "The gradients are those of the magnetic state, whose order, uneven filling of the orbitals or slight distortion can give a site a gradient or an asymmetry that the structure's symmetry forbids. Where it makes a site's atoms differ, the largest is given. An NQR line leaves out the hyperfine field of that order, which would split it.", "The remaining notes are on the crystal's structure and ground state.", "r²SCAN can choose the wrong magnetic order, or give one to a crystal that really has none."], "caution": "Some of these results are doubtful; see the notes after them.", "values": {"sites": {"Sr": {"Vzz_1e21_V_per_m2": -8.71, "asymmetry": 0.37, "isotope": "87Sr", "quadrupole_coupling_size_MHz": 64.2, "highest_NQR_line_MHz": 10.6}, "Ca": {"Vzz_1e21_V_per_m2": 3.28, "asymmetry": 0.91, "isotope": "43Ca", "quadrupole_coupling_size_MHz": 3.23, "highest_NQR_line_MHz": 0.63}, "Rh": {"Vzz_1e21_V_per_m2": -3.11, "asymmetry": 0.64}, "O1": {"Vzz_1e21_V_per_m2": 6.4, "asymmetry": 0.36, "Vzz_axis": "towards a neighbouring Rh", "isotope": "17O", "quadrupole_coupling_size_MHz": 3.96, "highest_NQR_line_MHz": 1.16}, "O2": {"Vzz_1e21_V_per_m2": 8.15, "asymmetry": 0.24, "Vzz_axis": "towards a neighbouring Rh", "isotope": "17O", "quadrupole_coupling_size_MHz": 5.05, "highest_NQR_line_MHz": 1.5}, "O3": {"Vzz_1e21_V_per_m2": 8.51, "asymmetry": 0.01, "Vzz_axis": "towards a neighbouring Rh", "isotope": "17O", "quadrupole_coupling_size_MHz": 5.27, "highest_NQR_line_MHz": 1.58}}}, "structure": {"cell": {"a": 5.547, "b": 6.015, "c": 9.762, "beta": 123.75}, "sites": [["Sr", "2a", 0, 0, 0], ["Ca", "4e", 0.2172, 0.0513, 0.7293], ["Rh", "2d", 0.5, 0, 0.5], ["O", "4e", 0.1741, 0.1616, 0.4634], ["O", "4e", 0.2505, 0.7394, 0.4045], ["O", "4e", 0.4099, 0.0889, 0.285]], "relaxed_in": "r²SCAN", "starting_structure": "a calculated one from the Alexandria database"}, "ground_state": {"method": "r²SCAN", "program": "dft", "energy_above_hull_meV_per_atom": 89, "magnetic_order": "antiferromagnetic"}, "notes_on_the_results": {"notes": ["By Löwdin's projections, O1's p orbital along the axis of Vzz holds 1.53 electrons, and the two across it 1.68 each on average; O2's p orbital along the axis of Vzz holds 1.51 electrons, and the two across it 1.70 each on average; O3's p orbital along the axis of Vzz holds 1.51 electrons, and the two across it 1.71 each on average. These counts move charge from anions to cations, so they compare only between sites with like neighbours, and to about 0.03 electron. In our tests an imbalance of under 0.2 electron followed the gradient poorly.", "Where the asymmetry is near 1, Vzz's sign and axis say little.", "The remaining notes are on the crystal's structure and ground state.", "Without a U, the gap in r²SCAN of a compound with moments on an open d shell can be several times too narrow.", "The ground state leaves out spin–orbit coupling, which is strong on Rh, and can change or remove the moments, and with them the order and any gap."]}, "run_times": {"this_property": ["r²SCAN single point with electric field gradients (40 atoms, 72 k-points, spin-polarised): 63 s on 16 vCPUs (AMD EPYC).", "r²SCAN single point (40 atoms, 72 k-points, spin-polarised): 91 s on 16 vCPUs (AMD EPYC).", "Together these used 41 vCPU-minutes."]}}